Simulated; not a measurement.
{"material": "amorphous Sn₇₅Ga₁₃Zn₁₂ oxide", "nominal_atomic_percent": {"Ga": 4.62, "O": 64.48, "Sn": 26.64, "Zn": 4.26}, "how_its_cells_were_made": "The learned potential PET-MAD-S 1.6 cooled 6 melts of about 100 atoms (starting temperature 3100 to 3600 K) at 68 to 220 K/ps, with its pressure corrected to DFT's, to 45% of their starting temperature, and then to 300 K in a few ps. VASP, in r²SCAN+rVV10 without spin, then relaxed each glass's atoms and volume at 0 K. Springs kept the hot anions from pairing. So fast a quench leaves more disorder than a real glass has, and the composition may really crystallise or unmix.", "cell": "Number 1 of 6. One cell's values scatter about the glass's.", "atoms_in_the_cell": {"Ga": 4, "O": 64, "Sn": 27, "Zn": 4}, "structure": {"method": "A learned potential's quench, last relaxed in r²SCAN+rVV10 by our DFT code.", "cubic_cell_side_angstrom": 10.739, "positions_angstrom": {"Ga": [[10.61, 0.81, 5.5], [1.02, 2.8, 3.38], [1.98, 5.29, 0.17], [8.26, 6.51, 1.36]], "O": [[3.05, 10.04, 8.45], [2.53, 8.59, 6.15], [9.84, 0.44, 7.13], [4.08, 0.99, 3.97], [6.12, 4.18, 7.95], [7.79, 4.75, 1.16], [7.59, 1.86, 2.5], [7.64, 6.09, 6.46], [8.05, 0.8, 5.24], [0.65, 2.62, 7.76], [0.4, 8.31, 8.58], [8.91, 10.4, 1.68], [8.79, 3.32, 6.9], [8.64, 5.35, 8.9], [7.35, 9.42, 7.04], [1.27, 7.35, 3.97], [10.34, 3.93, 2.65], [1.31, 1.35, 2.41], [9.12, 6.55, 3.05], [8.83, 10.55, 9.5], [0.21, 2.11, 0.01], [2.62, 7.86, 0.12], [0.84, 0.26, 8.93], [6.38, 6.69, 3.82], [5.83, 3.1, 10.42], [10.24, 10.6, 4.01], [4.35, 8.42, 4.05], [7.35, 8.09, 1.2], [3.46, 7.03, 8.59], [1.97, 3.78, 1.3], [2.81, 5.95, 5.91], [2.67, 3.56, 3.91], [3.46, 4.25, 8.75], [9.85, 8.02, 6.03], [8.35, 2.51, 9.63], [4.73, 10.17, 6.19], [1.76, 0.46, 5.82], [5.24, 8.83, 9.31], [1.36, 6.37, 1.63], [7.93, 4.53, 4.4], [5.19, 7.11, 6.65], [3.63, 2.3, 6.86], [3.92, 2.23, 1.34], [0.6, 5.08, 9.88], [5.0, 4.66, 5.62], [6.22, 10.47, 3.13], [8.63, 7.99, 8.98], [5.35, 3.32, 3.17], [4.68, 8.09, 1.48], [5.96, 1.08, 8.33], [3.17, 1.74, 9.44], [6.07, 2.31, 5.75], [2.24, 9.58, 3.0], [7.8, 8.78, 4.05], [9.66, 7.11, 0.38], [3.66, 6.0, 3.05], [3.83, 5.44, 0.47], [5.91, 0.36, 0.52], [0.24, 9.4, 0.6], [0.13, 2.59, 5.02], [0.37, 5.81, 7.42], [10.68, 5.42, 5.06], [2.72, 10.56, 0.4], [6.23, 6.18, 9.79]], "Sn": [[4.06, 5.49, 7.44], [9.27, 9.33, 7.62], [2.2, 1.13, 7.72], [1.62, 9.37, 9.89], [10.06, 1.6, 9.09], [10.23, 6.51, 9.2], [1.07, 7.12, 5.98], [4.24, 2.75, 4.96], [8.33, 3.63, 2.74], [4.55, 6.5, 4.75], [7.11, 4.06, 6.16], [5.5, 1.38, 2.21], [8.27, 7.03, 4.86], [7.29, 4.28, 9.81], [4.58, 7.19, 10.37], [2.74, 7.78, 2.27], [10.56, 4.01, 6.53], [0.25, 5.83, 3.13], [2.07, 1.76, 0.56], [3.16, 10.06, 4.74], [6.53, 0.41, 6.48], [9.02, 9.1, 0.21], [6.12, 8.49, 2.82], [4.19, 8.69, 7.53], [8.28, 10.71, 3.5], [3.79, 4.15, 2.12], [4.77, 2.73, 8.73]], "Zn": [[7.15, 1.02, 9.99], [4.44, 10.48, 10.18], [0.47, 10.34, 2.3], [7.21, 6.87, 8.22]]}}, "density": {"method": "The volume that VASP's r²SCAN+rVV10 gave after the learned potential's quench.", "known_error": "It was 4% from the measured density (root mean square) in 45 oxide glasses and dense films.", "g_per_cm3": 6.39}, "thermal_conductivity": {"method": "Calculated by the harmonic theory of Allen and Feldman, in r²SCAN+rVV10 without spin, by our plane-wave PAW DFT code. That relaxed the cell's atoms again at its volume, to 0.003 eV/Å, and found its force constants by perturbation theory, at 500 eV and Γ. They were interpolated to 4×4×4 wavevectors, with the long-ranged forces of the Born charges. A mode's diffusivity sums its couplings to the others by the heat flux, and we gave that sum's delta function a Gaussian's standard deviation of 1.1 meV, which is four spacings of the lower half of the modes. The modes have Bose–Einstein statistics, and the structure is frozen at every temperature. Anharmonicity, the long free paths of sound waves, any electrons' heat and a film's interfaces are left out.", "known_error": "It usually reads low, and it failed its check on films. For about 55 bulk oxide glasses at room temperature, it gave a median 0.8 of the measured value, and 0.65 to 1.1 for eight in ten. About a quarter of those were measured as diffusivities, which we multiplied by our own heat capacities. For 19 oxide and nitride films the median was 0.8 too, but that range was 0.5 to 1.6, and it predicted the changes between one laboratory's films no better than assuming none. In–Zn and In–Ga–Zn oxides read 0.45 to 0.75, and no oxide of Hf or Zr could be checked. Other temperatures are nearly unchecked, and the cold values can be much lower still, as Si₃N₄'s was at 100 K.", "at_300_k_w_per_m_k": 0.81, "along_x_y_and_z_at_300_k_w_per_m_k": [0.77, 0.857, 0.804], "by_temperature_w_per_m_k": {"100 K": 0.45, "150 K": 0.596, "200 K": 0.694, "250 K": 0.762, "300 K": 0.81, "400 K": 0.869, "500 K": 0.901, "600 K": 0.92}}, "dielectric_response": {"method": "Perturbation theory in r²SCAN+rVV10 by our DFT code, on a shifted 2×2×2 mesh, with the ions' part from the harmonic modes at Γ. One soft mode can dominate that part in a cell.", "known_error": "These weren't themselves checked against measurements. In 356 oxide cells both constants were a median 2% above those of a method in VASP, whose static constant erred by about 25% against measured oxides. That one was 1.6 to 1.8 times too high for five of nine films with much La or Zr, and only 0.4 to 0.6 of the four highest measured constants, those of Nb₂O₅, SrTa₂O₆, LaLuO₃ and a bismuth borate.", "electronic_dielectric_constant": 4.33, "static_dielectric_constant": 13.9, "mean_born_charges_e": {"Ga": 3.01, "O": -2.06, "Sn": 4.1, "Zn": 2.27}}, "notes_on_the_results": {"remarks": ["1 of the 6 melts showed Bragg peaks at first, and ended amorphous only when cooled again, faster."]}, "run_times": ["r²SCAN+rVV10 relaxation, perturbation theory with a field and Allen–Feldman sums in our DFT code (99 atoms): 714 s on 16 vCPUs (AMD EPYC)."]}